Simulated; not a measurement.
{"formula": "Sc5Mg4Au", "space_group": "P4/mmm", "property": "electric field gradients and quadrupole couplings", "method": {"name": "r²SCAN", "program": "dft", "known_error": "These runs use the DFT code's usual PAW data, as the ground state did."}, "notes": ["The gradients are for atoms at rest. Vzz is the tensor's principal value of largest size. A coupling is the size of eQVzz/h, for the isotope's tabulated quadrupole moment Q (Stone, IAEA, INDC(NDS)-0833, 2021). A site's number counts its element's sites in the structure's order.", "Spin–orbit coupling is left out, which can move the gradients at and beside Au. In our tests it moved some heavy elements' by next to nothing, and Bi's in Bi₂Se₃ by over half.", "The gradients are those of the magnetic state, whose order, uneven filling of the orbitals or slight distortion can give a site a gradient or an asymmetry that the structure's symmetry forbids. Where it makes a site's atoms differ, the largest is given. An NQR line leaves out the hyperfine field of that order, which would split it."], "caution": "The crystal's structure or ground state is in some doubt; see the notes after the results.", "values": {"sites": {"Sc1": {"Vzz_1e21_V_per_m2": 0.45, "asymmetry": 0.0, "isotope": "45Sc", "quadrupole_coupling_size_MHz": 2.38, "highest_NQR_line_MHz": 0.509}, "Sc2": {"Vzz_1e21_V_per_m2": 0.35, "asymmetry": 0.0, "isotope": "45Sc", "quadrupole_coupling_size_MHz": 1.86, "highest_NQR_line_MHz": 0.398}, "Sc3": {"Vzz_1e21_V_per_m2": 0.77, "asymmetry": 0.0, "isotope": "45Sc", "quadrupole_coupling_size_MHz": 4.08, "highest_NQR_line_MHz": 0.874}, "Mg1": {"Vzz_1e21_V_per_m2": 0.0}, "Mg2": {"Vzz_1e21_V_per_m2": 0.51, "asymmetry": 0.0, "isotope": "25Mg", "quadrupole_coupling_size_MHz": 2.45, "highest_NQR_line_MHz": 0.734}, "Au": {"Vzz_1e21_V_per_m2": -14.1, "asymmetry": 0.0, "Vzz_axis": "along c", "isotope": "197Au", "quadrupole_coupling_size_MHz": 187, "highest_NQR_line_MHz": 93.4}}}, "structure": {"cell": {"a": 3.53, "c": 17.897}, "sites": [["Sc", "1a", 0, 0, 0], ["Sc", "2g", 0, 0, 0.2075], ["Sc", "2g", 0, 0, 0.4123], ["Mg", "2h", 0.5, 0.5, 0.1036], ["Mg", "2h", 0.5, 0.5, 0.3082], ["Au", "1d", 0.5, 0.5, 0.5]], "relaxed_in": "r²SCAN", "starting_structure": "a calculated one from the Alexandria database"}, "ground_state": {"method": "r²SCAN", "program": "dft", "energy_above_hull_meV_per_atom": 32, "magnetic_order": "ferrimagnetic", "kind_of_order_is_decided_in_this_method": false}, "notes_on_the_results": {"notes": ["By Löwdin's projections in the DFT code, Au's d orbitals hold 9.60 electrons, and dxy + dx²−y² − (dxz + dyz)/2 − dz² is 0.00, with z along the axis of Vzz. These counts move charge from anions to cations, so they compare only between sites with like neighbours, and to about 0.03 electron. A positive imbalance makes Vzz more positive, but uneven p orbitals, which aren't counted, often outweigh it.", "At Mg1, Vzz is under 0.005 in size, and is counted as zero.", "The gradient at Au is less sure than the known error says. Those of linear gold(I) were 11 to 38% too small, and those of square-planar gold(III) up to 1.9 mm/s off, most of all where the measured one is near zero.", "At Sc1, Sc2, Sc3 and Mg2, a coarser mesh of k-points may change the gradient by up to a quarter, or by 0.04 × 10²¹ V/m² where it is small.", "The remaining notes are on the crystal's structure and ground state.", "The magnetic order is undecided, since the lowest states are too close to rank with confidence. DFT often gives a metal weak moments that the real one lacks, so this one's may not be real."]}, "run_times": {"this_property": ["r²SCAN single point with electric field gradients (10 atoms, 1,734 k-points, spin-polarised): 67 s on 16 vCPUs (Intel Xeon).", "r²SCAN single point with electric field gradients on a coarser k-mesh as a check (10 atoms, 900 k-points, spin-polarised): 1.7 min on 4 vCPUs (Intel Xeon).", "r²SCAN single point (10 atoms, 392 k-points, spin-polarised): 33 s on 16 vCPUs (AMD EPYC).", "Together these used 33 vCPU-minutes."]}}